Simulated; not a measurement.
{"series": "On surfaces of ZrF₄, a metal atom takes 3 acac in exchange for the surface's halide", "what_changes": "the face or the site", "about": "These values are gathered from the members' own records, and the series may have further members that aren't given here. A pair of members is compared in the methods that have both. The methods disagree on it if two put it in opposite orders, each by more than any stated margin, and it's otherwise too close to tell if one is within that margin. Signs are counted likewise. A percentage is null where the mean size is within the margin. Agreement between methods doesn't show that they're right.", "quantities": [{"quantity": "the energy to take up the last ligand from its acid, in eV", "methods_and_checks": ["A model of a step in thermal atomic layer etching. Materials and reagents are varied systematically, so this pair needn't be a known or workable etch. Each value is the energy of its equation's right side less the left, so a large positive one is a very unfavourable step. What isn't in square brackets is a gas. Each gas is the one written molecule, though some would condense or form dimers, as those of Al and Ga do strongly. Plane-wave PAW DFT, with no zero-point terms. Learned potentials proposed the structures, r²SCAN+rVV10 converged them, and any other method is a single point on those. RPBE has no dispersion term, so can put a state that dispersion binds, as it does a large adsorbed molecule, far too high. This sort missed our check against the temperatures at which chlorosilanes and TiCl₄ begin to etch fluoride powders, which tests only an order. Over 17 cases, the energy of an atom's whole removal from one flat face in r²SCAN+rVV10 put 28 of 38 like pairs (74%) in the measured order, where the mark was 75% and chance gives 50%. Those cases rest on seven slabs, and no other ligand or sort of surface was tested. With two or more ligands on the atom, one search alone can miss a far lower form. "], "members": [{"member": "amorphous ZrF₄", "note": "[Zr with 2 acac] + Hacac → [Zr with 3 acac] + HF. With 3 acac, the Zr atom has moved 2.7 Å from its site. With 3 acac, a ligand is mainly bonded to a neighbouring Zr atom. acac is acetylacetonate. Its own record lists a doubt.", "r²SCAN+rVV10": 0.41, "HSE06-D3(BJ)": 0.26, "rev-vdW-DF2": 0.31, "RPBE": 0.75, "ωB97M-V": 0.27}, {"member": "β-ZrF₄(-111)", "note": "[Zr with 2 acac] + Hacac → [Zr with 3 acac] + HF. With 2 acac, the Zr atom has moved 3.2 Å from its site, and is already partly removed. With 3 acac, the Zr atom has moved 3.1 Å from its site, and is already partly removed. acac is acetylacetonate.", "r²SCAN+rVV10": 0.08, "HSE06-D3(BJ)": 0.06, "rev-vdW-DF2": 0.16, "RPBE": 1.04, "ωB97M-V": -0.09}, {"member": "β-ZrF₄(100)", "note": "[Zr with 2 acac] + Hacac → [Zr with 3 acac] + HF. acac is acetylacetonate. By a learned potential, the surface with 3 acac on its Zr atom and 3 F fewer is metastable by about 0.6 eV. Its own record lists a doubt.", "r²SCAN+rVV10": 0.28, "HSE06-D3(BJ)": 0.34, "rev-vdW-DF2": 0.48, "RPBE": 1.8, "ωB97M-V": 0.13}, {"member": "β-ZrF₄(100) with one added ZrF₄ unit", "note": "[Zr with 2 acac] + Hacac → [Zr with 3 acac] + HF. It starts from a rebuilt surface, 0.06 eV below the prepared one in r²SCAN+rVV10, in which the Zr atom has 6 F as neighbours. HSE06-D3(BJ), rev-vdW-DF2 and above all RPBE put the prepared surface below the rebuilt one, which shifts their values wherever only one side is rebuilt. With 2 acac, 1 of the surface's own F has gone to a new site, and that state's energy includes this, on which the methods can differ much. acac is acetylacetonate. By a learned potential, the surface with 3 acac on its Zr atom and 3 F fewer is metastable by about 0.3 eV. Its own record lists a doubt.", "r²SCAN+rVV10": -0.22, "HSE06-D3(BJ)": -0.24, "rev-vdW-DF2": -0.03, "RPBE": 1.27, "ωB97M-V": -0.39}], "agreement": {"margin": 0.03, "all methods but RPBE": {"on_each_member's_sign": {"agree": 2, "disagree": 1, "too_close_to_tell": 1}, "on_each_pair's_order": {"agree": 5, "disagree": 1}}, "all methods": {"on_each_member's_sign": {"agree": 2, "disagree": 2}, "on_each_pair's_order": {"agree": 2, "disagree": 4}}, "HSE06-D3(BJ) against r²SCAN+rVV10": {"on_each_member's_sign": {"agree": 4, "disagree": 0}, "on_each_pair's_order": {"agree": 5, "disagree": 1}, "mean_difference": -0.0325, "mean_absolute_difference_as_percent_of_the_mean_size": 25.3, "mean_absolute_difference_in_changes_between_members_as_percent_of_their_mean_size": 30.1}, "rev-vdW-DF2 against r²SCAN+rVV10": {"on_each_member's_sign": {"agree": 3, "disagree": 0, "too_close_to_tell": 1}, "on_each_pair's_order": {"agree": 5, "disagree": 1}, "mean_difference": 0.0925, "mean_absolute_difference_as_percent_of_the_mean_size": 57.6, "mean_absolute_difference_in_changes_between_members_as_percent_of_their_mean_size": 48.3}, "ωB97M-V against r²SCAN+rVV10": {"on_each_member's_sign": {"agree": 3, "disagree": 1}, "on_each_pair's_order": {"agree": 6, "disagree": 0}, "mean_difference": -0.158, "mean_absolute_difference_as_percent_of_the_mean_size": 63.6, "mean_absolute_difference_in_changes_between_members_as_percent_of_their_mean_size": 5.3}, "RPBE against r²SCAN+rVV10": {"on_each_member's_sign": {"agree": 3, "disagree": 1}, "on_each_pair's_order": {"agree": 2, "disagree": 4}, "mean_difference": 1.08, "mean_absolute_difference_as_percent_of_the_mean_size": 435.4, "mean_absolute_difference_in_changes_between_members_as_percent_of_their_mean_size": 194.7}}}, {"quantity": "the energy for the atom to leave with its ligands, in eV", "methods_and_checks": ["A model of a step in thermal atomic layer etching. Materials and reagents are varied systematically, so this pair needn't be a known or workable etch. Each value is the energy of its equation's right side less the left, so a large positive one is a very unfavourable step. What isn't in square brackets is a gas. Each gas is the one written molecule, though some would condense or form dimers, as those of Al and Ga do strongly. Plane-wave PAW DFT, with no zero-point terms. Learned potentials proposed the structures, r²SCAN+rVV10 converged them, and any other method is a single point on those. RPBE has no dispersion term, so can put a state that dispersion binds, as it does a large adsorbed molecule, far too high. This sort missed our check against the temperatures at which chlorosilanes and TiCl₄ begin to etch fluoride powders, which tests only an order. Over 17 cases, the energy of an atom's whole removal from one flat face in r²SCAN+rVV10 put 28 of 38 like pairs (74%) in the measured order, where the mark was 75% and chance gives 50%. Those cases rest on seven slabs, and no other ligand or sort of surface was tested. With two or more ligands on the atom, one search alone can miss a far lower form. "], "members": [{"member": "amorphous ZrF₄", "note": "[Zr with 3 acac] → [vacancy] + ZrF(acac)₃. With 3 acac, the Zr atom has moved 2.7 Å from its site. With 3 acac, a ligand is mainly bonded to a neighbouring Zr atom. Its own record lists a doubt.", "r²SCAN+rVV10": 3.62, "HSE06-D3(BJ)": 3.54, "rev-vdW-DF2": 2.99, "ωB97M-V": 3.73}, {"member": "β-ZrF₄(-111)", "note": "[Zr with 3 acac] → [vacancy] + ZrF(acac)₃. With 3 acac, the Zr atom has moved 3.1 Å from its site, and is already partly removed.", "r²SCAN+rVV10": 2.85, "HSE06-D3(BJ)": 2.69, "rev-vdW-DF2": 2.2, "ωB97M-V": 2.91}, {"member": "β-ZrF₄(100)", "note": "[Zr with 3 acac] → [vacancy] + ZrF(acac)₃. By a learned potential, the surface with 3 acac on its Zr atom and 3 F fewer is metastable by about 0.6 eV. Its own record lists a doubt.", "r²SCAN+rVV10": 4.46, "HSE06-D3(BJ)": 4.09, "rev-vdW-DF2": 3.18, "RPBE": -1.34, "ωB97M-V": 4.64}, {"member": "β-ZrF₄(100) with one added ZrF₄ unit", "note": "[Zr with 3 acac] → [vacancy] + ZrF(acac)₃. It starts from a rebuilt surface, 0.06 eV below the prepared one in r²SCAN+rVV10, in which the Zr atom has 6 F as neighbours. HSE06-D3(BJ), rev-vdW-DF2 and above all RPBE put the prepared surface below the rebuilt one, which shifts their values wherever only one side is rebuilt. By a learned potential, the surface with 3 acac on its Zr atom and 3 F fewer is metastable by about 0.3 eV. Its own record lists a doubt.", "r²SCAN+rVV10": 3.42, "HSE06-D3(BJ)": 3.25, "rev-vdW-DF2": 2.63, "RPBE": -0.4, "ωB97M-V": 3.58}]}, {"quantity": "the energy of the whole removal from this site, in eV", "methods_and_checks": ["A model of a step in thermal atomic layer etching. Materials and reagents are varied systematically, so this pair needn't be a known or workable etch. Each value is the energy of its equation's right side less the left, so a large positive one is a very unfavourable step. What isn't in square brackets is a gas. Each gas is the one written molecule, though some would condense or form dimers, as those of Al and Ga do strongly. Plane-wave PAW DFT, with no zero-point terms. Learned potentials proposed the structures, r²SCAN+rVV10 converged them, and any other method is a single point on those. RPBE has no dispersion term, so can put a state that dispersion binds, as it does a large adsorbed molecule, far too high. This sort missed our check against the temperatures at which chlorosilanes and TiCl₄ begin to etch fluoride powders, which tests only an order. Over 17 cases, the energy of an atom's whole removal from one flat face in r²SCAN+rVV10 put 28 of 38 like pairs (74%) in the measured order, where the mark was 75% and chance gives 50%. Those cases rest on seven slabs, and no other ligand or sort of surface was tested. With two or more ligands on the atom, one search alone can miss a far lower form. "], "members": [{"member": "amorphous ZrF₄", "note": "[surface] + 3 Hacac → [vacancy] + ZrF(acac)₃ + 3 HF. Its own record lists a doubt.", "r²SCAN+rVV10": 2.77, "HSE06-D3(BJ)": 2.59, "rev-vdW-DF2": 2.49, "ωB97M-V": 2.56}, {"member": "β-ZrF₄(-111)", "note": "[surface] + 3 Hacac → [vacancy] + ZrF(acac)₃ + 3 HF.", "r²SCAN+rVV10": 2.54, "HSE06-D3(BJ)": 2.28, "rev-vdW-DF2": 2.12, "RPBE": 1.59, "ωB97M-V": 2.33}, {"member": "β-ZrF₄(100)", "note": "[surface] + 3 Hacac → [vacancy] + ZrF(acac)₃ + 3 HF. Its own record lists a doubt.", "r²SCAN+rVV10": 3.25, "HSE06-D3(BJ)": 2.96, "rev-vdW-DF2": 2.66, "RPBE": 1.71, "ωB97M-V": 3.07}, {"member": "β-ZrF₄(100) with one added ZrF₄ unit", "note": "[surface] + 3 Hacac → [vacancy] + ZrF(acac)₃ + 3 HF. It starts from a rebuilt surface, 0.06 eV below the prepared one in r²SCAN+rVV10, in which the Zr atom has 6 F as neighbours. HSE06-D3(BJ), rev-vdW-DF2 and above all RPBE put the prepared surface below the rebuilt one, which shifts their values wherever only one side is rebuilt. Its own record lists a doubt.", "r²SCAN+rVV10": 1.9, "HSE06-D3(BJ)": 1.4, "rev-vdW-DF2": 1.31, "ωB97M-V": 1.7}]}, {"quantity": "the energy to take up the last ligand from another reagent, in eV", "methods_and_checks": ["A model of a step in thermal atomic layer etching. Materials and reagents are varied systematically, so this pair needn't be a known or workable etch. Each value is the energy of its equation's right side less the left, so a large positive one is a very unfavourable step. What isn't in square brackets is a gas. Each gas is the one written molecule, though some would condense or form dimers, as those of Al and Ga do strongly. Plane-wave PAW DFT, with no zero-point terms. Learned potentials proposed the structures, r²SCAN+rVV10 converged them, and any other method is a single point on those. RPBE has no dispersion term, so can put a state that dispersion binds, as it does a large adsorbed molecule, far too high. This sort missed our check against the temperatures at which chlorosilanes and TiCl₄ begin to etch fluoride powders, which tests only an order. Over 17 cases, the energy of an atom's whole removal from one flat face in r²SCAN+rVV10 put 28 of 38 like pairs (74%) in the measured order, where the mark was 75% and chance gives 50%. Those cases rest on seven slabs, and no other ligand or sort of surface was tested. With two or more ligands on the atom, one search alone can miss a far lower form. "], "members": [{"member": "amorphous ZrF₄", "note": "[Zr with 2 acac] + Sn(acac)₂ → [Zr with 3 acac] + SnF(acac). With 3 acac, the Zr atom has moved 2.7 Å from its site. With 3 acac, a ligand is mainly bonded to a neighbouring Zr atom. Its own record lists a doubt.", "HSE06-D3(BJ)": 0.03, "rev-vdW-DF2": 0.05, "RPBE": 0.18, "ωB97M-V": 0.12}, {"member": "β-ZrF₄(-111)", "note": "[Zr with 2 acac] + Sn(acac)₂ → [Zr with 3 acac] + SnF(acac). With 2 acac, the Zr atom has moved 3.2 Å from its site, and is already partly removed. With 3 acac, the Zr atom has moved 3.1 Å from its site, and is already partly removed.", "r²SCAN+rVV10": -0.15, "HSE06-D3(BJ)": -0.17, "rev-vdW-DF2": -0.1, "RPBE": 0.48, "ωB97M-V": -0.23}, {"member": "β-ZrF₄(100)", "note": "[Zr with 2 acac] + Sn(acac)₂ → [Zr with 3 acac] + SnF(acac). By a learned potential, the surface with 3 acac on its Zr atom and 3 F fewer is metastable by about 0.6 eV. Its own record lists a doubt.", "r²SCAN+rVV10": 0.05, "HSE06-D3(BJ)": 0.11, "rev-vdW-DF2": 0.22, "RPBE": 1.23, "ωB97M-V": -0.02}, {"member": "β-ZrF₄(100) with one added ZrF₄ unit", "note": "[Zr with 2 acac] + Sn(acac)₂ → [Zr with 3 acac] + SnF(acac). It starts from a rebuilt surface, 0.06 eV below the prepared one in r²SCAN+rVV10, in which the Zr atom has 6 F as neighbours. HSE06-D3(BJ), rev-vdW-DF2 and above all RPBE put the prepared surface below the rebuilt one, which shifts their values wherever only one side is rebuilt. With 2 acac, 1 of the surface's own F has gone to a new site, and that state's energy includes this, on which the methods can differ much. By a learned potential, the surface with 3 acac on its Zr atom and 3 F fewer is metastable by about 0.3 eV. Its own record lists a doubt.", "r²SCAN+rVV10": -0.45, "HSE06-D3(BJ)": -0.47, "RPBE": 0.7, "ωB97M-V": -0.54}]}, {"quantity": "the energy of the whole removal from this site by that reagent, in eV", "methods_and_checks": ["A model of a step in thermal atomic layer etching. Materials and reagents are varied systematically, so this pair needn't be a known or workable etch. Each value is the energy of its equation's right side less the left, so a large positive one is a very unfavourable step. What isn't in square brackets is a gas. Each gas is the one written molecule, though some would condense or form dimers, as those of Al and Ga do strongly. Plane-wave PAW DFT, with no zero-point terms. Learned potentials proposed the structures, r²SCAN+rVV10 converged them, and any other method is a single point on those. RPBE has no dispersion term, so can put a state that dispersion binds, as it does a large adsorbed molecule, far too high. This sort missed our check against the temperatures at which chlorosilanes and TiCl₄ begin to etch fluoride powders, which tests only an order. Over 17 cases, the energy of an atom's whole removal from one flat face in r²SCAN+rVV10 put 28 of 38 like pairs (74%) in the measured order, where the mark was 75% and chance gives 50%. Those cases rest on seven slabs, and no other ligand or sort of surface was tested. With two or more ligands on the atom, one search alone can miss a far lower form. "], "members": [{"member": "amorphous ZrF₄", "note": "[surface] + 3 Sn(acac)₂ → [vacancy] + ZrF(acac)₃ + 3 SnF(acac). Its own record lists a doubt.", "r²SCAN+rVV10": 2.09, "HSE06-D3(BJ)": 1.91, "rev-vdW-DF2": 1.7, "RPBE": 0.7, "ωB97M-V": 2.12}, {"member": "β-ZrF₄(-111)", "note": "[surface] + 3 Sn(acac)₂ → [vacancy] + ZrF(acac)₃ + 3 SnF(acac).", "r²SCAN+rVV10": 1.86, "HSE06-D3(BJ)": 1.59, "rev-vdW-DF2": 1.33, "RPBE": -0.11, "ωB97M-V": 1.89}, {"member": "β-ZrF₄(100)", "note": "[surface] + 3 Sn(acac)₂ → [vacancy] + ZrF(acac)₃ + 3 SnF(acac). Its own record lists a doubt.", "r²SCAN+rVV10": 2.56, "HSE06-D3(BJ)": 2.27, "rev-vdW-DF2": 1.87, "RPBE": 0.01, "ωB97M-V": 2.63}, {"member": "β-ZrF₄(100) with one added ZrF₄ unit", "note": "[surface] + 3 Sn(acac)₂ → [vacancy] + ZrF(acac)₃ + 3 SnF(acac). It starts from a rebuilt surface, 0.06 eV below the prepared one in r²SCAN+rVV10, in which the Zr atom has 6 F as neighbours. HSE06-D3(BJ), rev-vdW-DF2 and above all RPBE put the prepared surface below the rebuilt one, which shifts their values wherever only one side is rebuilt. Its own record lists a doubt.", "r²SCAN+rVV10": 1.21, "ωB97M-V": 1.26}]}]}